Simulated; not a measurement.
{"formula": "Fr2ZnGe", "space_group": "Cmcm", "property": "relaxed structure and formation energy", "method": {"name": "r²SCAN", "program": "dft", "known_error": "On alloys and other crystals with few anions or none in our tests, it missed measured formation enthalpies by 0.05 eV per atom and volumes by 1.5% on average."}, "notes": ["A learned potential took the relaxation's first steps, and DFT finished it. No distortion of lower symmetry was looked for, except any that an order of spins or orbitals brings, so the crystal may be unstable against one.", "The values with spin–orbit coupling rest on a further run, with no atom moved. All the others leave it out.", "The hull is built from a list of measured and predicted phases of these elements, in the same method. Most of those were relaxed by a learned potential and then loosely by DFT, which in a few left the potential's cell as it was.", "Our list of phases has no other structure of this formula, so none was compared.", "Nearly all the compounds of Fr from which the hull is built are copies of like elements' compounds, so a missing competing phase is likelier than usual.", "Francium has no stable isotope, so this crystal is radioactive."], "caution": "Some of these results are doubtful; see the notes after them.", "values": {"formation_energy_eV_per_atom": -0.134, "energy_above_hull_meV_per_atom": 0, "band_gap_eV": 0.34, "gap_is_direct": true, "least_direct_gap_eV": 0.34, "density_g_per_cm3": 5.94, "volume_Å3_per_atom": 40.84, "magnetic_order": "none", "formation_energy_with_spin_orbit_eV_per_atom": -0.141, "band_gap_with_spin_orbit_eV": 0.37, "least_direct_gap_with_spin_orbit_eV": 0.37, "dimensions_of_bonding": 3, "is_polar": false, "nearest_neighbours_Å": {"Zn–Ge": 2.4, "Fr–Zn": 3.81}, "neighbours": {"Fr": "4 Zn (2 at 3.81 and 2 at 4.51 Å), 7 Fr at 3.98 to 4.46 Å and 4 Ge (1 at 4.01, 1 at 4.06 and 2 at 4.10 Å) [1 more Ge at 4.87 Å]", "Zn": "2 Ge at 2.40 Å (180° apart), 2 Zn at 3.42 Å and 8 Fr (4 at 3.81 and 4 at 4.51 Å)", "Ge": "2 Zn at 2.40 Å (91° apart) and 8 Fr (2 at 4.01, 2 at 4.06 and 4 at 4.10 Å) [2 more Fr at 4.87 Å]"}, "lowest_mixture_of_other_formulas": [{"formula": "FrGe", "space_group": "P-43n", "share_of_atoms": 0.5, "formation_energy_eV_per_atom": -0.252, "structure_is_by_analogy": true}, {"formula": "FrZn3", "space_group": "R-3m", "share_of_atoms": 0.333, "formation_energy_eV_per_atom": -0.016, "structure_is_by_analogy": true}, {"formula": "Fr", "share_of_atoms": 0.167}], "energy_above_that_mixture_meV_per_atom": -3}, "structure": {"cell": {"a": 11.947, "b": 7.991, "c": 6.844}, "sites": [["Fr", "8g", 0.1666, 0.3455, 0.25], ["Zn", "4a", 0, 0, 0], ["Ge", "4c", 0, 0.7888, 0.25]], "relaxed_in": "r²SCAN", "before_relaxation": {"source": "a guess, made by putting other elements into another crystal's structure, with its cell estimated from like compounds, by learned potentials and a fit to DFT's volumes", "space_group": "Cmcm", "cell": {"a": 11.817, "b": 8.169, "c": 6.757}, "sites": [["Fr", "8g", 0.1667, 0.3519, 0.25], ["Zn", "4a", 0, 0, 0], ["Ge", "4c", 0, 0.7847, 0.25]]}}, "notes_on_the_results": {"notes": ["With a gap as narrow as this crystal's, r²SCAN can put the wrong valley lowest, as it does in Ge.", "The formation energy is relative to bcc Fr (a calculated form, as the solid has never been made), hcp Zn and diamond Ge.", "The relaxed crystal is itself among the listed phases, one built by analogy with a form of Na₂ZnGe.", "No moments survive from a start with parallel spins.", "The band gap is direct, at Γ.", "Spin–orbit coupling changes the gap by at most a third, and on average narrows the direct gaps by under a third of the least one, so the bands are taken not to be inverted by it.", "In r²SCAN, a gap as narrow as this crystal's is often half the real one, or less."]}, "run_times": {"relaxation_and_ground_state": ["The learned potential PET-MAD, first guess at the structure, which DFT may not use (8 atoms): 11 s on 4 vCPUs (AMD EPYC).", "r²SCAN single point, 5 runs (8 atoms): from 5 s (48 k-points, light settings) to 18 s (128 k-points) on 4 vCPUs (AMD EPYC), summing to 62 s.", "r²SCAN relaxation (8 atoms, 72 k-points, 6 steps): 38 s on 4 vCPUs (AMD EPYC).", "r²SCAN relaxation (8 atoms, 128 k-points, 2 steps): 8 s on 16 vCPUs (AMD EPYC).", "r²SCAN single point with band energies (8 atoms, 72 k-points, bands at 84 k-points): 7 s on 16 vCPUs (AMD EPYC).", "r²SCAN single point with band energies (8 atoms, 72 k-points, bands at 4 k-points): 8 s on 4 vCPUs (AMD EPYC).", "r²SCAN+SOC single point with band energies, 2 runs (8 atoms, 48 k-points): 64 s (bands at 11 k-points) and 3.1 min (with a search for the band edges over many further k-points) on 16 vCPUs.", "Together these used 78 vCPU-minutes."]}}